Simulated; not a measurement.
{"formula": "Hf4CuAlN2", "space_group": "P-6m2", "property": "optical response and colour of a metal", "method": {"name": "r²SCAN", "program": "dft", "known_error": "In our tests on 21 metals, its reflectance near 633 nm missed the measured one by 4 percentage points in the median, but by 19 to 28 in copper, TiN and AuAl₂, and in an earlier test by 38 in VN."}, "notes": ["The spectrum is that of independent particles, without local fields or spin–orbit coupling. The free electrons' damping isn't calculated, but taken as 0.1 eV. The transitions between bands are smeared by 0.1 eV, and their lifetimes, which would smooth peaks and dips, are left out.", "A reflectance is a flat surface's at normal incidence, and the colour is that of its mirror reflection in daylight. They and ε are means over polarisations. The film is free-standing and has that mean ε, and the sunlight is AM1.5G. The sphere is far smaller than the wavelength, and a value for a range is a mean over photon energy. The dip is the lowest clear local minimum from 390 to 750 nm, and its place is only rough.", "The lowest plasmon is taken as the first energy at which ε₁ rises through zero with an ε₂ under 2, or under 5 if that zero is sharp. The strongest peak of energy loss can lie far higher. Over 8 eV ε₁ often grazes zero, so the plasmon can be many eV wide, and another zero could have counted. Its energy hasn't been tested against measurement."], "structure": {"cell": {"a": 3.192, "c": 13.839}, "sites": [["Hf", "2g", 0, 0, 0.335], ["Hf", "2h", "1/3", "2/3", 0.1504], ["Cu", "1a", 0, 0, 0], ["Al", "1d", "1/3", "2/3", 0.5], ["N", "2i", "2/3", "1/3", 0.2414]], "relaxed_in": "r²SCAN", "starting_structure": "a calculated one from the Open Quantum Materials Database"}, "values": {"unscreened_plasma_energy_of_free_electrons_eV": 3.49, "least_unscreened_plasma_energy_over_polarisations_eV": 2.0, "polarisation_of_plasmon_and_onset": "across c", "lowest_plasmon_eV": 15.51, "interband_onset_eV": null, "reflectance_percent": {"450 nm": 51, "550 nm": 45, "633 nm": 46, "650 nm": 49}, "permittivity_at_633_nm": {"ε1": 0.39, "ε2": 13}, "dip_in_reflectance": {"wavelength_nm": 540, "reflectance_percent": 44}, "interband_ε2": {"0.5 eV": 31, "0.75 eV": 27, "1 eV": 30, "1.25 eV": 40, "1.5 eV": 34, "2 eV": 13, "3 eV": 15, "5 eV": 6.5}, "colour_CIELAB": {"L*": 73, "a*": 4, "b*": -5, "C*": 6}, "sunlight_absorbed_by_an_opaque_piece_percent": 45, "daylight_through_a_10_nm_film_percent": 31, "width_of_hyperbolic_range_eV": 0.0, "absorption_of_a_small_sphere_in_water_um2_per_um3": {"400 to 700 nm": 15, "700 to 1350 nm": 4.4}, "mean_interband_ε2_from_800_to_2500_nm": 33}, "ground_state": {"method": "r²SCAN", "program": "dft", "energy_above_hull_meV_per_atom": 124, "magnetic_order": "none"}, "notes_on_the_results": {"notes": ["The free electrons' plasma energy is 3.49 eV (4.0 across c and 2.0 along c). The plasmon is given for light polarised across c, where the crystal conducts best. That polarisation's ε₁ first rises through zero at 0.79 eV, but with an ε₂ of 28 that is too damped to count as a plasmon. The lowest zero that is sharp, or has little loss, is the plasmon at 15.51 eV.", "Up to 8 eV, the mean ε₂ of the transitions between bands has local peaks of 43 at 1.3 eV and 18 at 2.8 eV. For light polarised across c, the ε₂ of the transitions between bands is already over 1 at 0.3 eV, the lowest energy that is looked at, so no onset is given. A clear window, in which it stays under 1 just above the plasmon, is looked for only where the plasmon lies under 5 eV.", "At 633 nm, by axis, ε is 1.5 + 13i across c and −1.8 + 14i along c. Depending on the polarisation, it reflects 44% across c and 50% along c, a contrast of 6 points.", "The absorption of a small sphere of it in water has no strong, clear peak between 0.5 and 5 eV, but rises to 54 μm² per μm³ by 5 eV. The sphere's plasmon needs ε₁ near −3.5 and a small ε₂.", "From 7.37 eV to 8 eV, the highest that is looked at, ε₁ is negative for one polarisation and positive for another, and that is the widest of several such stretches. But to count as hyperbolic it has to be larger in size than ε₂ in both, and no such range is 0.05 eV wide. Within that stretch it comes nearest at 7.85 eV, where ε is −1.3 + 5.9i across c and 1.2 + 5.6i along c."]}, "run_times": {"this_property": ["r²SCAN single point with independent-particle optics (8 atoms, 784 k-points, 127 bands, k·p interpolation between the k-points): 2.6 min on 4 vCPUs (Intel Xeon)."]}}